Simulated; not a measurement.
{"formula": "MgHfRhIn", "space_group": "P4mm", "property": "surface energy and work function", "of": {"face": "(1 0 1)", "terminations": ["In, with Hf at 0.61 Å beneath it as cut", "Mg, with Rh at 0.83 Å beneath it as cut"]}, "method": {"name": "r²SCAN on a slab", "program": "dft", "known_error": "In our r²SCAN tests, work functions were 0.2 eV too low on average and up to 0.7 (37 faces of 16 crystals), and five elements' mean surface energies within 21% of measurement; compounds' are untested."}, "notes": ["The surface stress is rough: in our test on one face of a metal, it went from 0.8 to 1.9 N/m with the mesh and the thickness.", "The slab's two sides differ, so its energy and stress are their means, and any pair of numbers is in the order of the terminations.", "The slab is bare and stoichiometric. A learned potential (PET-OMat) chose its cut and starting positions, from which r²SCAN relaxed it, with its middle held. A reconstruction may have been missed, and no other thickness was tried.", "The values leave out spin–orbit coupling."], "caution": "Some of these results are doubtful; see the notes after them.", "values": {"mean_surface_energy_J_per_m2": 1.48, "work_function_eV": [4.23, 3.71], "mean_tensile_surface_stress_averaged_over_directions_N_per_m": 1.2, "outer_atoms_move_out_from_slab_middle_A": [{"In": 0.06}, {"Mg": 0.14}]}, "structure": {"cell": {"a": 3.168, "c": 7.517}, "sites": [["Mg", "1a", 0, 0, 0], ["Hf", "1a", 0, 0, 0.4238], ["Rh", "1b", 0.5, 0.5, 0.2152], ["In", "1b", 0.5, 0.5, 0.7149]], "relaxed_in": "r²SCAN", "starting_structure": "a calculated one from the Alexandria database", "slab": {"atoms": 16, "thickness_A": 11.7, "surface_cell": {"a": 3.17, "b": 8.16, "gamma": 90.0}}}, "ground_state": {"method": "r²SCAN", "program": "dft", "energy_above_hull_meV_per_atom": 45, "magnetic_order": "ferromagnetic", "kind_of_order_is_decided_in_this_method": false}, "notes_on_the_results": {"notes": ["The slab loses the crystal's weak moments, of up to 0.09 μB, so its energy is counted from the crystal without them. A run can lose moments even where they would lower its energy, so a slab with moments may be lower.", "The cut breaks 7.7 Hf–In (3.13 Å), 7.7 Hf–Rh (2.73 Å), 7.7 Mg–In (3.10 Å), 7.7 Mg–Rh (2.76 Å), 3.9 Hf–Hf (3.17 Å), 3.9 In–In (3.17 Å), 3.9 Mg–Hf (3.19 Å), 3.9 Mg–Mg (3.17 Å) and 3.9 Rh–Rh (3.17 Å) bonds per nm², for the two new faces together.", "Another cut of this face gives 1.47 J/m², as the mean of its two sides.", "The remaining notes are on the crystal's structure and ground state.", "The magnetic order is undecided, since the lowest states are too close to rank with confidence. DFT often gives a metal weak moments that the real one lacks, so this one's may not be real."]}, "run_times": {"this_property": ["The learned potential PET-OMat, first guess at the structure, which DFT may not use (4 atoms): 8 s on 4 vCPUs (Intel Xeon).", "The learned potential PET-OMat, screening and relaxations of candidate slabs, 3 runs (at most 96 atoms): from 24 s (1 face) to 90 s (14 faces) on 16 vCPUs, summing to 2.4 min.", "r²SCAN relaxation in a fixed cell, 9 runs (spin-polarised, cell with vacuum): from 62 s (8 atoms, 144 k-points, 4 steps) to 7.0 min (32 atoms, 36 k-points, 6 steps) on 16 vCPUs, summing to 28 min.", "r²SCAN single point, 6 runs: from 80 s (4 atoms, 2,916 k-points, spin-polarised) to 3.9 min (4 atoms, 2,898 k-points, spin-polarised) on 4 vCPUs (Intel Xeon), summing to 14 min.", "r²SCAN single point, 6 runs: from 38 s (16 atoms, 126 k-points, cell with vacuum) to 5.5 min (32 atoms, 72 k-points, spin-polarised, cell with vacuum) on 16 vCPUs (Intel Xeon), summing to 14 min.", "Together these used 13 vCPU-hours.", "These runs were for 6 cuts of its faces together."]}}